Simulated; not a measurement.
{"formula": "Zr3Cu2Zn", "space_group": "Cmmm", "property": "optical response and colour of a metal", "method": {"name": "r²SCAN", "program": "dft", "known_error": "In our tests on 21 metals, its reflectance near 633 nm missed the measured one by 4 percentage points in the median, but by 19 to 28 in copper, TiN and AuAl₂, and in an earlier test by 38 in VN."}, "notes": ["The spectrum is that of independent particles, without local fields or spin–orbit coupling. The free electrons' damping isn't calculated, but taken as 0.1 eV. The transitions between bands are smeared by 0.1 eV, and their lifetimes, which would smooth peaks and dips, are left out.", "A reflectance is a flat surface's at normal incidence, and the colour is that of its mirror reflection in daylight. They and ε are means over polarisations. The film is free-standing and has that mean ε, and the sunlight is AM1.5G. The sphere is far smaller than the wavelength, and a value for a range is a mean over photon energy.", "r²SCAN puts the filled d bands of Cu too high, so any transitions from them begin too low, in a true metal by some tenths of an eV. These are the figures of the magnetic order that is given, and can change much with that order. The plasma energy and colour can be far off if the moments are false.", "The lowest plasmon is taken as the first energy at which ε₁ rises through zero with an ε₂ under 2, or under 5 if that zero is sharp. The strongest peak of energy loss can lie far higher. Over 8 eV ε₁ often grazes zero, so the plasmon can be many eV wide, and another zero could have counted. Its energy hasn't been tested against measurement.", "The remaining notes are on the crystal's structure and ground state.", "r²SCAN can give a metal moments that are too large, or that the real one lacks, and can choose the wrong order."], "structure": {"cell": {"a": 4.678, "b": 13.932, "c": 3.263}, "sites": [["Zr", "2a", 0, 0, 0], ["Zr", "4i", 0, 0.3283, 0], ["Cu", "4j", 0, 0.1591, 0.5], ["Zn", "2c", 0.5, 0, 0.5]], "relaxed_in": "r²SCAN", "starting_structure": "a calculated one from the Alexandria database"}, "values": {"unscreened_plasma_energy_of_free_electrons_eV": 3.13, "least_unscreened_plasma_energy_over_polarisations_eV": 3.0, "polarisation_of_plasmon_and_onset": "none, as they are those of the mean ε", "lowest_plasmon_eV": 14.64, "interband_onset_eV": null, "reflectance_percent": {"450 nm": 45, "550 nm": 52, "633 nm": 53, "650 nm": 53}, "permittivity_at_633_nm": {"ε1": -0.11, "ε2": 19}, "interband_ε2": {"0.5 eV": 64, "0.75 eV": 48, "1 eV": 34, "1.25 eV": 27, "1.5 eV": 21, "2 eV": 18, "3 eV": 13, "5 eV": 9.2}, "plasmonic_quality_−ε1/ε2_at_633_nm": 0.01, "colour_CIELAB": {"L*": 77, "a*": 0, "b*": 5, "C*": 5}, "sunlight_absorbed_by_an_opaque_piece_percent": 44, "daylight_through_a_10_nm_film_percent": 27, "width_of_hyperbolic_range_eV": 0.0, "absorption_of_a_small_sphere_in_water_um2_per_um3": {"400 to 700 nm": 17, "700 to 1350 nm": 5.9}, "mean_interband_ε2_from_800_to_2500_nm": 36}, "ground_state": {"method": "r²SCAN", "program": "dft", "energy_above_hull_meV_per_atom": 48, "magnetic_order": "ferromagnetic"}, "notes_on_the_results": {"notes": ["The free electrons' plasma energy is 3.13 eV (3.2 along a, 3.2 along b and 3.0 along c). The mean ε₁ first rises through zero at 1.58 eV, but with an ε₂ of 21 that is too damped to count as a plasmon. The lowest zero that is sharp, or has little loss, is the plasmon at 14.64 eV.", "The mean ε₂ of the transitions between bands is already over 1 at 0.3 eV, the lowest energy that is looked at, so no onset is given. A clear window, in which it stays under 1 just above the plasmon, is looked for only where the plasmon lies under 5 eV.", "At 633 nm, by axis, ε is −0.75 + 20i along a, −0.59 + 18i along b and 1.0 + 18i along c. Depending on the polarisation, it reflects 54% along a, 53% along b and 51% along c, a contrast of 3 points.", "The absorption of a small sphere of it in water has no strong, clear peak between 0.5 and 5 eV, but rises to 49 μm² per μm³ by 5 eV. The sphere's plasmon needs ε₁ near −3.5 and a small ε₂.", "From 1.43 eV to 2.70 eV, ε₁ is negative for one polarisation and positive for another, and that is the widest of several such stretches. But to count as hyperbolic it has to be larger in size than ε₂ in both, and no such range is 0.05 eV wide. Within that stretch it comes nearest at 1.56 eV, where ε is 1.4 + 21i along a, −0.79 + 20i along b and −1.4 + 21i along c."]}, "run_times": {"this_property": ["r²SCAN single point with independent-particle optics (6 atoms, 864 k-points, 92 bands, k·p interpolation between the k-points, spin-polarised): 3.2 min on 4 vCPUs (Intel Xeon)."]}}